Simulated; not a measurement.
{"formula": "HfZr3Zn4", "space_group": "P4/mmm", "property": "electric field gradients and quadrupole couplings", "method": {"name": "r²SCAN", "program": "dft", "known_error": "In our tests on 74 crystals, 83 quadrupole couplings of various elements lay typically 10% from the measured ones, and within 25% four times in five, though small ones can be far off."}, "notes": ["The gradients are for atoms at rest. Vzz is the tensor's principal value of largest size. A coupling is the size of eQVzz/h, for the isotope's tabulated quadrupole moment Q (Stone, IAEA, INDC(NDS)-0833, 2021). A site's number counts its element's sites in the structure's order.", "Spin–orbit coupling is left out, which can move the gradients at and beside Hf. In our tests it moved some heavy elements' by next to nothing, and Bi's in Bi₂Se₃ by over half."], "caution": "Some of these results are doubtful; see the notes after them.", "structure": {"cell": {"a": 3.309, "c": 13.267}, "sites": [["Hf", "1a", 0, 0, 0], ["Zr", "1b", 0, 0, 0.5], ["Zr", "2g", 0, 0, 0.2483], ["Zn", "2h", 0.5, 0.5, 0.1207], ["Zn", "2h", 0.5, 0.5, 0.3743]], "relaxed_in": "r²SCAN", "starting_structure": "a calculated one from the Alexandria database"}, "values": {"sites": {"Hf": {"Vzz_1e21_V_per_m2": 1.48, "asymmetry": 0.0, "isotope": "177Hf", "quadrupole_coupling_size_MHz": 121, "highest_NQR_line_MHz": 25.9}, "Zr1": {"Vzz_1e21_V_per_m2": 0.07, "asymmetry": 0.0, "isotope": "91Zr", "quadrupole_coupling_size_MHz": 0.277, "highest_NQR_line_MHz": 0.083}, "Zr2": {"Vzz_1e21_V_per_m2": -0.4, "asymmetry": 0.0, "isotope": "91Zr", "quadrupole_coupling_size_MHz": 1.69, "highest_NQR_line_MHz": 0.506}, "Zn1": {"Vzz_1e21_V_per_m2": -0.1, "asymmetry": 0.0, "Vzz_axis": "along c", "isotope": "67Zn", "quadrupole_coupling_size_MHz": 0.289, "highest_NQR_line_MHz": 0.087}, "Zn2": {"Vzz_1e21_V_per_m2": 0.16, "asymmetry": 0.0, "Vzz_axis": "along c", "isotope": "67Zn", "quadrupole_coupling_size_MHz": 0.481, "highest_NQR_line_MHz": 0.144}}}, "ground_state": {"method": "r²SCAN", "program": "dft", "energy_above_hull_meV_per_atom": 8, "magnetic_order": "none"}, "notes_on_the_results": {"notes": ["At Zn2, a coarser mesh of k-points changes the gradient by 9%.", "At Hf, Zr1 and Zr2, a coarser mesh of k-points may change the gradient by up to a quarter, or by 0.04 × 10²¹ V/m² where it is small."]}, "run_times": {"this_property": ["r²SCAN single point with electric field gradients (8 atoms, 2,704 k-points): 20 s on 16 vCPUs (AMD EPYC).", "r²SCAN single point with electric field gradients (8 atoms, 1,350 k-points): 40 s on 4 vCPUs (AMD EPYC).", "Together these used 8.0 vCPU-minutes."]}}